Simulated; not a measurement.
{"formula": "CsC2N2I3", "space_group": "Pmmn", "property": "relaxed structure and formation energy", "method": {"name": "r²SCAN+rVV10", "program": "dft"}, "notes": ["The values with spin–orbit coupling rest on a further run, with no atom moved. All the others leave it out.", "The hull is built from a list of measured and predicted phases of these elements, in the same method. Most of those were relaxed by a learned potential and then loosely by DFT, which in a few left the potential's cell as it was.", "A label such as I1 counts that element's sites, in the structure's order.", "Our list of phases has no other structure of this formula, so none was compared.", "The gap in r²SCAN+rVV10 is typically 20 to 30% too narrow, by our tests.", "With spin–orbit coupling a gap in r²SCAN+rVV10 is usually too narrow, so it needn't be nearer the real one than the gap without."], "values": {"formation_energy_eV_per_atom": -0.032, "energy_above_hull_meV_per_atom": 457, "cohesive_energy_eV_per_atom": 3.8, "band_gap_eV": 3.64, "gap_is_direct": false, "least_direct_gap_eV": 3.86, "density_g_per_cm3": 3.87, "volume_Å3_per_atom": 30.31, "magnetic_order": "none", "formation_energy_with_spin_orbit_eV_per_atom": -0.025, "band_gap_with_spin_orbit_eV": 3.43, "least_direct_gap_with_spin_orbit_eV": 3.64, "dimensions_of_bonding": 3, "is_polar": false, "nearest_neighbours_Å": {"C–N": 1.16, "C–I": 2.05, "Cs–N": 3.14, "I–I": 3.26}, "neighbours": {"Cs": "4 N (2 at 3.14 and 2 at 3.37 Å) and 4 I (2 at 3.85 and 2 at 4.21 Å) [4 more I at 4.40 Å]", "C": "1 N at 1.16 Å and 1 I at 2.05 Å (N–C–I 178°)", "N": "1 C at 1.16 Å and 2 Cs at 3.14 and 3.37 Å", "I1": "2 I at 3.26 Å (122° apart) and 4 Cs (2 at 3.85 and 2 at 4.21 Å)", "I2": "1 C at 2.05 Å and 1 I at 3.26 Å (C–I–I 177°)"}, "shortest_distances_of_other_pairs_Å": {"Cs–C": 3.93}, "lowest_mixture_of_other_formulas": [{"formula": "CsI3", "space_group": "Pnma", "share_of_atoms": 0.5, "formation_energy_eV_per_atom": -0.954, "structure_is_from": "the Materials Project"}, {"formula": "N2", "space_group": "P4_2/mnm", "share_of_atoms": 0.25, "formation_energy_eV_per_atom": -0.047, "structure_is_from": "the Materials Project"}, {"formula": "C", "share_of_atoms": 0.25}], "energy_above_that_mixture_meV_per_atom": 457}, "structure": {"origin_choice": 2, "cell": {"a": 6.672, "b": 16.207, "c": 4.484}, "sites": [["Cs", "2a", 0.25, 0.25, 0.1534], ["C", "4e", 0.25, 0.0389, 0.7205], ["N", "4e", 0.25, 0.1044, 0.6157], ["I", "2b", 0.25, 0.75, 0.2751], ["I", "4e", 0.25, 0.5745, 0.9209]], "relaxed_in": "r²SCAN+rVV10", "before_relaxation": {"source": "a calculated one from the Materials Project", "space_group": "Pmmn", "origin_choice": 2, "cell": {"a": 6.796, "b": 16.571, "c": 4.627}, "sites": [["Cs", "2a", 0.25, 0.25, 0.182], ["C", "4e", 0.25, 0.0383, 0.7191], ["N", "4e", 0.25, 0.1041, 0.6272], ["I", "2b", 0.25, 0.75, 0.2472], ["I", "4e", 0.25, 0.5748, 0.9067]]}}, "notes_on_the_results": {"notes": ["DFT reaches this structure both by itself and after a learned potential has taken the relaxation's first steps. No distortion of lower symmetry was looked for, except any that an order of spins or orbitals brings, so the crystal may be unstable against one.", "The formation energy is relative to bcc Cs, graphite, N₂ molecules and solid I₂.", "No moments survive from a start with parallel spins.", "The band gap is indirect, from Γ to a point near k = (0.21, 0, 0.49). The least direct gap lies at Γ. Here k is in the reciprocal axes of the conventional cell."], "on_the_method": {"known_error": "On compounds with a large volume per atom in our tests, it missed measured formation enthalpies by 0.06 eV per atom and volumes by 1.7% on average. Its competing phases and elements may have used any of our builds. Put on one zero, their energies agreed within 0.13 meV per atom in nine of ten, but about one magnetic run in fifty ended in another state."}}, "run_times": {"relaxation_and_ground_state": ["r²SCAN+rVV10 single point, 3 runs (16 atoms): from 19 s (18 k-points) to 40 s (24 k-points, spin-polarised) on 4 vCPUs (Intel Xeon), summing to 99 s.", "r²SCAN+rVV10 relaxation, 3 runs (16 atoms): from 11 s (18 k-points, 6 steps) to 19 s (24 k-points, 11 steps) on 16 vCPUs (AMD EPYC), summing to 42 s.", "r²SCAN+rVV10 relaxation (16 atoms, 12 k-points, 6 steps): 17 s on 4 vCPUs (AMD EPYC).", "r²SCAN+rVV10 single point with band energies, 2 runs (16 atoms, 24 k-points): 10 s (bands at 34 k-points) and 13 s (bands at 45 k-points) on 16 vCPUs (AMD EPYC).", "r²SCAN+rVV10 single point with band energies (16 atoms, 24 k-points, bands at 10 k-points): 11 s on 4 vCPUs (AMD EPYC).", "r²SCAN+rVV10+SOC single point with band energies, 2 runs (16 atoms, 18 k-points): 16 s (bands at 13 k-points) and 21 s (with a search for the band edges over many further k-points) on 16 vCPUs (AMD EPYC).", "Together these used 36 vCPU-minutes."]}}